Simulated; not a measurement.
{"material": "amorphous La₀.₇B₀.₃O₁.₅ on Si", "family": "amorphous insulators on silicon, germanium and other cubic channels", "design": {"channel": "Si", "host": "La", "guest": "B", "share": 0.3, "nitrogen": 0}, "what": "one periodic stack of amorphous La₀.₇B₀.₃O₁.₅ and Si(001), with two interfaces", "formula": "La31B13O82Si88", "method": "A stack is periodic, with two abrupt interfaces on Si(001), and has no native oxide, interlayer, hydrogen or fixed charge. The insulator has just enough extra anions to take the electrons of the faces' cut bonds. The insulator was melted and quenched between the faces by the learned potential PET-MAD, with every mass set to 25 u, under restraints that keep the channel whole, its back bonds free of anions, the anions apart and the film unpolarised. Then r²SCAN relaxed it for up to about eight steps at one k-point, with the channel's inner planes held, and lined up the two sides by the potentials at their atoms. The insulator's edges are medians over 6 cells of the glass alone, which PET-MAD quenched and r²SCAN relaxed. They are from PBE0 with 1/ε∞ of exact exchange, in one snapshot of PET-MAD's zero-point and 300 K vibrations. The channel's edges are HSE06's at r²SCAN's lattice, with the valence edge raised as spin–orbit coupling raises r²SCAN's. The code is our DFT code, but for the channel's lattice and spin–orbit shift and the glass's ε∞, which are VASP's.", "check_against_measurements": {"summary": "This method failed its check, against internal photoemission from one group on 12 channels and photoemission from seven groups on silicon. Between channels, a change in the insulator's conduction edge over the channel's valence edge was 0.68 eV off (root mean square), where 0.5 was allowed and predicting no change gives 0.70. A change of insulator was 0.69 eV off for electrons, against 0.64, and 0.87 for holes, against 0.92. Without silica, both were about twice as far off as predicting no change. Against internal photoemission, the conduction edges of insulators other than silica lay 0.5 eV too low on silicon, on average, and 0.5 eV too high on germanium. Barriers for holes were 0.7 eV too high on average, and Al₂O₃'s and HfO₂'s on silicon 0.9 to 2.3 eV too high. Nine of the alloy channels weren't compared, SiGe among them. The channel's gap, which the barrier for electrons subtracts, is unchecked, as are the density, the permittivity and the bonds.", "properties": {}}, "caveats": ["The potential feels no long-range field, and it sets where the ions near the interface end up, and so the interface's dipole. Melting eight pairs again in r²SCAN moved their mean barriers by up to 0.7 eV, and the standard errors leave that out.", "A stack has a gap if r²SCAN gives it over 0.3 eV at its one k-point. The others are averaged in, and the mean is unsound if they are the majority.", "By our own rule, a cell is partly crystallised if its cations' strongest Bragg peak is over half a perfect crystal's. Glassy ones have 0.15 to 0.4 of it, and some lie between.", "The hybrid's gaps of these glasses can miss those of real films by about 2 eV either way. Silica's is 9.9 eV against a measured 8.9 (Afanas'ev and Stesmans, 2000)."], "against_photoemission": "This very pair wasn't compared. In the check's AlLaO₃ on Si, the insulator's conduction edge over the channel's valence edge is within 0.1 eV of one group's measured value, and the barrier for holes is 0.36 eV above what follows from that group's gap of the insulator. In the check's LaLuO₃ on Si, the insulator's conduction edge over the channel's valence edge is 0.12 eV below one group's measured value, and the barrier for holes is 0.21 eV above what follows from that group's gap of the insulator. In the check's LaScO₃ on Si, the insulator's conduction edge over the channel's valence edge is 0.18 eV below one group's measured value, and the barrier for holes is within 0.1 eV of what follows from that group's gap of the insulator. This design may miss by another amount.", "this_stack": {"electron_barrier_ev": 2.84, "hole_barrier_ev": 2.044, "r2scan_gap_at_one_k_point_ev": 0.149}, "mean_of_all_stacks": {"electron_barrier_ev": 2.411, "hole_barrier_ev": 2.474, "percent_with_a_gap": 70.0}, "partly_crystallised": false, "strongest_bragg_peak_of_the_cations": 0.221, "mean_atom_of_the_channel_faces": {"bonds_to_insulator_anions": 1.875, "bonds_to_insulator_cations": 0.0, "bonds_along_the_face": 0.125, "share_with_under_four_bonds": 0.0}, "largest_force_left_ev_angstrom": 0.277, "quench_ps": 14.1, "structure_from_learned_potential": {"lattice_angstrom": [[10.88, 0.0, 0.0], [0.0, 10.88, 0.0], [0.0, 0.0, 31.837]], "sites_fractional": [["Si", 0.9725, 0.9864, 0.4284], ["Si", 0.2882, 0.2964, 0.4258], ["Si", 0.9777, 0.4657, 0.4242], ["Si", 0.2742, 0.7749, 0.4287], ["Si", 0.4916, 0.9788, 0.4335], ["Si", 0.7591, 0.2649, 0.4208], ["Si", 0.462, 0.4473, 0.4278], ["Si", 0.7679, 0.768, 0.4257], ["Si", 0.1288, 0.3716, 0.3825], ["Si", 0.3811, 0.1269, 0.3893], ["Si", 0.1258, 0.8798, 0.3872], ["Si", 0.3767, 0.6204, 0.3885], ["Si", 0.6164, 0.3753, 0.3815], ["Si", 0.8737, 0.1226, 0.3816], ["Si", 0.6227, 0.8739, 0.3848], ["Si", 0.8786, 0.6239, 0.385], ["Si", 0.0014, 0.2479, 0.3406], ["Si", 0.2518, 0.005, 0.3441], ["Si", 0.0036, 0.7517, 0.3429], ["Si", 0.2506, 0.5045, 0.3421], ["Si", 0.4971, 0.2446, 0.3412], ["Si", 0.7461, 0.9979, 0.341], ["Si", 0.4986, 0.7457, 0.343], ["Si", 0.7486, 0.5025, 0.3419], ["Si", 0.125, 0.125, 0.299], ["Si", 0.375, 0.375, 0.299], ["Si", 0.125, 0.625, 0.299], ["Si", 0.375, 0.875, 0.299], ["Si", 0.625, 0.125, 0.299], ["Si", 0.875, 0.375, 0.299], ["Si", 0.625, 0.625, 0.299], ["Si", 0.875, 0.875, 0.299], ["Si", 0.0, 0.0, 0.2563], ["Si", 0.25, 0.25, 0.2563], ["Si", 0.0, 0.5, 0.2563], ["Si", 0.25, 0.75, 0.2563], ["Si", 0.5, 0.0, 0.2563], ["Si", 0.75, 0.25, 0.2563], ["Si", 0.5, 0.5, 0.2563], ["Si", 0.75, 0.75, 0.2563], ["Si", 0.125, 0.375, 0.2136], ["Si", 0.375, 0.125, 0.2136], ["Si", 0.125, 0.875, 0.2136], ["Si", 0.375, 0.625, 0.2136], ["Si", 0.625, 0.375, 0.2136], ["Si", 0.875, 0.125, 0.2136], ["Si", 0.625, 0.875, 0.2136], ["Si", 0.875, 0.625, 0.2136], ["Si", 0.0, 0.25, 0.1709], ["Si", 0.25, 0.0, 0.1709], ["Si", 0.0, 0.75, 0.1709], ["Si", 0.25, 0.5, 0.1709], ["Si", 0.5, 0.25, 0.1709], ["Si", 0.75, 0.0, 0.1709], ["Si", 0.5, 0.75, 0.1709], ["Si", 0.75, 0.5, 0.1709], ["Si", 0.125, 0.125, 0.1281], ["Si", 0.375, 0.375, 0.1281], ["Si", 0.125, 0.625, 0.1281], ["Si", 0.375, 0.875, 0.1281], ["Si", 0.625, 0.125, 0.1281], ["Si", 0.875, 0.375, 0.1281], ["Si", 0.625, 0.625, 0.1281], ["Si", 0.875, 0.875, 0.1281], ["Si", 0.0044, 0.9963, 0.084], ["Si", 0.2545, 0.2463, 0.0836], ["Si", 0.0014, 0.4975, 0.0853], ["Si", 0.2525, 0.7518, 0.0858], ["Si", 0.5068, 0.9962, 0.0855], ["Si", 0.7505, 0.2475, 0.0854], ["Si", 0.5062, 0.4952, 0.0843], ["Si", 0.7551, 0.7459, 0.0829], ["Si", 0.1249, 0.3722, 0.0421], ["Si", 0.3912, 0.123, 0.0411], ["Si", 0.1359, 0.8765, 0.0396], ["Si", 0.3852, 0.6308, 0.045], ["Si", 0.6305, 0.3683, 0.0394], ["Si", 0.8723, 0.1186, 0.0434], ["Si", 0.6356, 0.879, 0.0407], ["Si", 0.8827, 0.6183, 0.0388], ["Si", 0.9797, 0.2543, 0.0014], ["Si", 0.2923, 0.9801, 0.9982], ["Si", 0.0371, 0.7223, 0.999], ["Si", 0.2427, 0.5222, 0.0059], ["Si", 0.5348, 0.2187, 0.9938], ["Si", 0.7451, 0.0129, 0.9941], ["Si", 0.4957, 0.7688, 0.0003], ["Si", 0.7797, 0.4659, 0.9964], ["La", 0.8865, 0.9538, 0.8283], ["O", 0.8592, 0.9798, 0.583], ["La", 0.7154, 0.8776, 0.7206], ["O", 0.939, 0.7872, 0.8664], ["O", 0.1947, 0.5991, 0.6808], ["O", 0.6909, 0.4101, 0.5936], ["La", 0.0812, 0.9754, 0.7222], ["La", 0.4965, 0.5641, 0.8185], ["O", 0.8597, 0.0685, 0.7257], ["O", 0.2238, 0.8424, 0.8942], ["O", 0.8095, 0.9491, 0.9543], ["O", 0.8888, 0.581, 0.6262], ["O", 0.0604, 0.6517, 0.5885], ["O", 0.1899, 0.7962, 0.6494], ["O", 0.5213, 0.7971, 0.8279], ["La", 0.1735, 0.6443, 0.8734], ["O", 0.7173, 0.1082, 0.8602], ["O", 0.2214, 0.7331, 0.4729], ["La", 0.2022, 0.1237, 0.6246], ["O", 0.8764, 0.354, 0.9821], ["O", 0.2986, 0.6758, 0.809], ["La", 0.8835, 0.6041, 0.8175], ["O", 0.0787, 0.5107, 0.8193], ["O", 0.5814, 0.2686, 0.5525], ["O", 0.5173, 0.031, 0.8767], ["O", 0.6453, 0.1218, 0.9784], ["O", 0.8616, 0.2377, 0.5368], ["B", 0.7669, 0.6973, 0.5106], ["La", 0.4382, 0.2169, 0.8403], ["La", 0.8532, 0.145, 0.6413], ["O", 0.2147, 0.7776, 0.7249], ["B", 0.956, 0.5704, 0.5906], ["O", 0.724, 0.5077, 0.9509], ["O", 0.1384, 0.3629, 0.7278], ["La", 0.9677, 0.8145, 0.6279], ["La", 0.0624, 0.3155, 0.5416], ["O", 0.5462, 0.0029, 0.4793], ["O", 0.9799, 0.8069, 0.7738], ["La", 0.4554, 0.8989, 0.5493], ["O", 0.2446, 0.2819, 0.4737], ["O", 0.4954, 0.6392, 0.743], ["O", 0.865, 0.8796, 0.4356], ["B", 0.6091, 0.3176, 0.5906], ["La", 0.0718, 0.2684, 0.8364], ["O", 0.9409, 0.7962, 0.7013], ["O", 0.8487, 0.3473, 0.8282], ["O", 0.5519, 0.719, 0.9557], ["O", 0.9371, 0.4971, 0.5564], ["O", 0.019, 0.0735, 0.8674], ["O", 0.7031, 0.6209, 0.5366], ["O", 0.576, 0.3913, 0.8712], ["B", 0.6524, 0.7899, 0.834], ["O", 0.2333, 0.2112, 0.5596], ["O", 0.2189, 0.4954, 0.5454], ["O", 0.7264, 0.8176, 0.7975], ["O", 0.9273, 0.545, 0.8937], ["La", 0.3839, 0.8667, 0.7735], ["O", 0.9666, 0.3278, 0.8977], ["B", 0.0048, 0.4486, 0.9032], ["O", 0.9923, 0.7691, 0.9535], ["La", 0.8004, 0.7303, 0.9203], ["La", 0.7362, 0.4041, 0.5186], ["O", 0.6882, 0.6716, 0.8537], ["O", 0.3872, 0.0076, 0.6006], ["O", 0.4775, 0.2725, 0.9506], ["O", 0.8304, 0.3249, 0.6792], ["O", 0.8595, 0.3742, 0.4324], ["La", 0.4271, 0.8386, 0.8999], ["O", 0.1451, 0.6227, 0.9872], ["La", 0.2838, 0.6, 0.6081], ["O", 0.7134, 0.7128, 0.4694], ["O", 0.8769, 0.75, 0.5182], ["O", 0.9724, 0.6082, 0.7409], ["O", 0.6582, 0.9408, 0.5593], ["O", 0.6881, 0.8921, 0.8698], ["O", 0.3469, 0.2719, 0.6543], ["O", 0.7185, 0.4452, 0.7788], ["O", 0.0243, 0.4898, 0.4712], ["O", 0.0442, 0.1775, 0.9643], ["O", 0.2566, 0.044, 0.954], ["La", 0.492, 0.055, 0.6662], ["O", 0.7542, 0.8038, 0.6088], ["B", 0.2007, 0.7275, 0.6851], ["La", 0.788, 0.0602, 0.5096], ["O", 0.0216, 0.0167, 0.6534], ["B", 0.4309, 0.3271, 0.6301], ["B", 0.8809, 0.1523, 0.7565], ["O", 0.5081, 0.4486, 0.4761], ["La", 0.2041, 0.554, 0.7603], ["O", 0.0409, 0.2803, 0.6208], ["B", 0.7858, 0.3465, 0.7918], ["La", 0.7569, 0.3009, 0.8965], ["La", 0.5045, 0.4998, 0.9331], ["B", 0.7534, 0.9084, 0.5854], ["O", 0.5228, 0.2098, 0.7177], ["O", 0.3421, 0.087, 0.791], ["O", 0.793, 0.245, 0.764], ["O", 0.5226, 0.5255, 0.6777], ["La", 0.0634, 0.9672, 0.9257], ["O", 0.3903, 0.8698, 0.9829], ["O", 0.9845, 0.137, 0.7804], ["La", 0.6468, 0.3655, 0.7104], ["O", 0.552, 0.2725, 0.6282], ["O", 0.319, 0.4607, 0.968], ["O", 0.7084, 0.2207, 0.4655], ["La", 0.6412, 0.6208, 0.6133], ["B", 0.5484, 0.6248, 0.7044], ["La", 0.2349, 0.2725, 0.9429], ["O", 0.3968, 0.6166, 0.8869], ["O", 0.5132, 0.9213, 0.7227], ["La", 0.3751, 0.3447, 0.5296], ["O", 0.3801, 0.8776, 0.4387], ["O", 0.986, 0.0502, 0.4731], ["La", 0.0716, 0.6497, 0.5134], ["O", 0.4139, 0.4216, 0.6028], ["O", 0.6414, 0.699, 0.688], ["O", 0.127, 0.4609, 0.9118], ["O", 0.2537, 0.0661, 0.6969], ["O", 0.38, 0.3872, 0.7919], ["B", 0.6393, 0.0135, 0.8701], ["La", 0.3185, 0.2399, 0.7363], ["La", 0.0094, 0.4327, 0.6766], ["O", 0.449, 0.7115, 0.5849], ["O", 0.6951, 0.0127, 0.6606], ["O", 0.2597, 0.245, 0.8738], ["B", 0.9668, 0.7333, 0.7387]]}, "structure_after_r2scan": {"lattice_angstrom": [[10.88, 0.0, 0.0], [0.0, 10.88, 0.0], [0.0, 0.0, 31.837]], "sites_fractional": [["Si", 0.9661, 0.9893, 0.4322], ["Si", 0.2887, 0.2961, 0.4257], ["Si", 0.9778, 0.4632, 0.4249], ["Si", 0.2721, 0.7797, 0.4328], ["Si", 0.4946, 0.9777, 0.4336], ["Si", 0.757, 0.2662, 0.4235], ["Si", 0.4601, 0.4467, 0.4288], ["Si", 0.7685, 0.7656, 0.4281], ["Si", 0.1285, 0.3705, 0.382], ["Si", 0.3818, 0.1265, 0.3892], ["Si", 0.1226, 0.8828, 0.3891], ["Si", 0.3737, 0.6215, 0.3902], ["Si", 0.616, 0.3768, 0.382], ["Si", 0.8703, 0.1226, 0.3828], ["Si", 0.6241, 0.8704, 0.3851], ["Si", 0.8791, 0.6242, 0.3857], ["Si", 0.9997, 0.2463, 0.3417], ["Si", 0.2514, 0.0039, 0.3453], ["Si", 0.004, 0.7527, 0.3439], ["Si", 0.2505, 0.5048, 0.3426], ["Si", 0.4981, 0.2451, 0.3415], ["Si", 0.7457, 0.9968, 0.3417], ["Si", 0.4964, 0.7447, 0.3442], ["Si", 0.7491, 0.5024, 0.3428], ["Si", 0.125, 0.125, 0.299], ["Si", 0.375, 0.375, 0.299], ["Si", 0.125, 0.625, 0.299], ["Si", 0.375, 0.875, 0.299], ["Si", 0.625, 0.125, 0.299], ["Si", 0.875, 0.375, 0.299], ["Si", 0.625, 0.625, 0.299], ["Si", 0.875, 0.875, 0.299], ["Si", 0.0, 0.0, 0.2563], ["Si", 0.25, 0.25, 0.2563], ["Si", 0.0, 0.5, 0.2563], ["Si", 0.25, 0.75, 0.2563], ["Si", 0.5, 0.0, 0.2563], ["Si", 0.75, 0.25, 0.2563], ["Si", 0.5, 0.5, 0.2563], ["Si", 0.75, 0.75, 0.2563], ["Si", 0.125, 0.375, 0.2136], ["Si", 0.375, 0.125, 0.2136], ["Si", 0.125, 0.875, 0.2136], ["Si", 0.375, 0.625, 0.2136], ["Si", 0.625, 0.375, 0.2136], ["Si", 0.875, 0.125, 0.2136], ["Si", 0.625, 0.875, 0.2136], ["Si", 0.875, 0.625, 0.2136], ["Si", 0.0, 0.25, 0.1709], ["Si", 0.25, 0.0, 0.1709], ["Si", 0.0, 0.75, 0.1709], ["Si", 0.25, 0.5, 0.1709], ["Si", 0.5, 0.25, 0.1709], ["Si", 0.75, 0.0, 0.1709], ["Si", 0.5, 0.75, 0.1709], ["Si", 0.75, 0.5, 0.1709], ["Si", 0.125, 0.125, 0.1281], ["Si", 0.375, 0.375, 0.1281], ["Si", 0.125, 0.625, 0.1281], ["Si", 0.375, 0.875, 0.1281], ["Si", 0.625, 0.125, 0.1281], ["Si", 0.875, 0.375, 0.1281], ["Si", 0.625, 0.625, 0.1281], ["Si", 0.875, 0.875, 0.1281], ["Si", 0.0012, 0.9994, 0.0845], ["Si", 0.251, 0.2491, 0.0841], ["Si", 0.9975, 0.5007, 0.0852], ["Si", 0.2497, 0.7543, 0.0858], ["Si", 0.5025, 0.999, 0.0862], ["Si", 0.7477, 0.2495, 0.0862], ["Si", 0.503, 0.4984, 0.0847], ["Si", 0.7514, 0.7481, 0.0834], ["Si", 0.1192, 0.3729, 0.0427], ["Si", 0.3847, 0.1258, 0.0424], ["Si", 0.1299, 0.8801, 0.0404], ["Si", 0.3812, 0.6324, 0.0447], ["Si", 0.6249, 0.3697, 0.0411], ["Si", 0.8661, 0.119, 0.0442], ["Si", 0.6281, 0.8795, 0.042], ["Si", 0.8759, 0.6224, 0.039], ["Si", 0.9696, 0.2575, 0.0024], ["Si", 0.2822, 0.9868, 0.999], ["Si", 0.0282, 0.7301, 0.9993], ["Si", 0.2342, 0.5252, 0.0067], ["Si", 0.5255, 0.2238, 0.9956], ["Si", 0.7342, 0.015, 0.9958], ["Si", 0.4866, 0.7752, 0.9999], ["Si", 0.7698, 0.47, 0.9977], ["La", 0.8683, 0.9577, 0.8233], ["O", 0.8318, 0.9772, 0.583], ["La", 0.7001, 0.8878, 0.7116], ["O", 0.934, 0.7934, 0.8654], ["O", 0.177, 0.6168, 0.6779], ["O", 0.6741, 0.4124, 0.5977], ["La", 0.0573, 0.984, 0.7186], ["La", 0.4765, 0.5692, 0.8168], ["O", 0.8285, 0.041, 0.7466], ["O", 0.2201, 0.8569, 0.8938], ["O", 0.7942, 0.9481, 0.9562], ["O", 0.8595, 0.595, 0.6223], ["O", 0.0394, 0.6528, 0.5874], ["O", 0.1613, 0.8151, 0.6473], ["O", 0.5115, 0.8056, 0.8246], ["La", 0.1601, 0.6621, 0.8703], ["O", 0.7072, 0.1256, 0.8597], ["O", 0.2209, 0.7465, 0.4783], ["La", 0.1811, 0.1317, 0.6234], ["O", 0.8693, 0.3606, 0.9842], ["O", 0.282, 0.6934, 0.8084], ["La", 0.8671, 0.6092, 0.8124], ["O", 0.065, 0.5264, 0.8179], ["O", 0.5563, 0.282, 0.5547], ["O", 0.5099, 0.0408, 0.8766], ["O", 0.6345, 0.1242, 0.9821], ["O", 0.8372, 0.2296, 0.5457], ["B", 0.755, 0.699, 0.5145], ["La", 0.427, 0.2212, 0.8381], ["La", 0.8357, 0.1764, 0.6262], ["O", 0.1985, 0.794, 0.722], ["B", 0.9311, 0.5778, 0.588], ["O", 0.7086, 0.5109, 0.9533], ["O", 0.1252, 0.385, 0.727], ["La", 0.9459, 0.8237, 0.6244], ["La", 0.0433, 0.3184, 0.5387], ["O", 0.5547, 0.002, 0.4786], ["O", 0.969, 0.8019, 0.7712], ["La", 0.428, 0.9021, 0.5488], ["O", 0.2405, 0.2783, 0.4728], ["O", 0.4558, 0.6423, 0.7422], ["O", 0.8628, 0.8786, 0.4401], ["B", 0.5844, 0.3279, 0.5932], ["La", 0.0666, 0.2794, 0.8294], ["O", 0.9216, 0.8019, 0.6984], ["O", 0.8423, 0.3626, 0.8228], ["O", 0.5426, 0.727, 0.9553], ["O", 0.9148, 0.5014, 0.5542], ["O", 0.007, 0.0792, 0.8607], ["O", 0.6851, 0.6264, 0.5398], ["O", 0.5616, 0.402, 0.8704], ["B", 0.6396, 0.7859, 0.8281], ["O", 0.2151, 0.2257, 0.5584], ["O", 0.1994, 0.5055, 0.5439], ["O", 0.717, 0.8114, 0.7939], ["O", 0.893, 0.5363, 0.891], ["La", 0.3685, 0.8769, 0.7697], ["O", 0.9729, 0.3321, 0.8941], ["B", 0.99, 0.4584, 0.9002], ["O", 0.9852, 0.7768, 0.9537], ["La", 0.7908, 0.7408, 0.9168], ["La", 0.7161, 0.4061, 0.5219], ["O", 0.673, 0.6781, 0.8522], ["O", 0.3586, 0.0132, 0.5994], ["O", 0.4664, 0.2816, 0.9539], ["O", 0.8248, 0.3282, 0.678], ["O", 0.86, 0.3729, 0.4344], ["La", 0.4254, 0.8447, 0.897], ["O", 0.1375, 0.6299, 0.9913], ["La", 0.2623, 0.6107, 0.6072], ["O", 0.7145, 0.7047, 0.4709], ["O", 0.8602, 0.7581, 0.5247], ["O", 0.9515, 0.6099, 0.7357], ["O", 0.6271, 0.9471, 0.5646], ["O", 0.6845, 0.9077, 0.8694], ["O", 0.317, 0.2868, 0.6538], ["O", 0.6976, 0.4498, 0.7757], ["O", 0.0288, 0.487, 0.4712], ["O", 0.028, 0.1826, 0.9639], ["O", 0.2394, 0.0549, 0.9567], ["La", 0.4733, 0.0688, 0.6638], ["O", 0.7177, 0.8275, 0.6213], ["B", 0.1803, 0.745, 0.6824], ["La", 0.7694, 0.052, 0.5115], ["O", 0.992, 0.0338, 0.6515], ["B", 0.4038, 0.3412, 0.6306], ["B", 0.8641, 0.1559, 0.7586], ["O", 0.506, 0.4493, 0.4772], ["La", 0.191, 0.572, 0.7574], ["O", 0.0237, 0.2953, 0.6162], ["B", 0.7711, 0.3549, 0.7878], ["La", 0.7544, 0.3246, 0.8913], ["La", 0.4908, 0.5053, 0.932], ["B", 0.7211, 0.9173, 0.5912], ["O", 0.4969, 0.2211, 0.7176], ["O", 0.3259, 0.0962, 0.7904], ["O", 0.7749, 0.2486, 0.7628], ["O", 0.4979, 0.5238, 0.6787], ["La", 0.0559, 0.9749, 0.9198], ["O", 0.3814, 0.8774, 0.9841], ["O", 0.9848, 0.1681, 0.7696], ["La", 0.634, 0.3618, 0.7063], ["O", 0.5236, 0.2852, 0.6299], ["O", 0.303, 0.4655, 0.967], ["O", 0.7056, 0.2246, 0.4682], ["La", 0.6197, 0.6287, 0.6168], ["B", 0.5212, 0.6222, 0.706], ["La", 0.208, 0.2866, 0.9385], ["O", 0.3849, 0.6265, 0.8858], ["O", 0.4972, 0.928, 0.718], ["La", 0.3556, 0.3592, 0.5297], ["O", 0.3809, 0.8805, 0.4409], ["O", 0.9753, 0.0564, 0.4766], ["La", 0.0574, 0.6526, 0.5126], ["O", 0.3914, 0.4357, 0.6029], ["O", 0.6214, 0.6911, 0.6928], ["O", 0.1038, 0.4908, 0.9136], ["O", 0.2306, 0.0767, 0.6957], ["O", 0.3543, 0.395, 0.7929], ["B", 0.6334, 0.0271, 0.8696], ["La", 0.2955, 0.2509, 0.7351], ["La", 0.9942, 0.444, 0.6752], ["O", 0.43, 0.7222, 0.5874], ["O", 0.681, 0.0579, 0.6622], ["O", 0.2469, 0.2567, 0.8717], ["B", 0.9484, 0.7356, 0.735]]}, "definitions": "The barrier for holes is the channel's valence edge less the insulator's, and that for electrons is the insulator's conduction edge less the channel's. By our own rule, the glass's valence edge passes over one filled level for every 20 anions, which in oxides usually puts it 0.2 to 0.7 eV under the highest, and with nitrogen can put it further. Its conduction edge passes over up to as many empty levels that are spread over fewer than ten atoms.", "run_times": ["r²SCAN and HSE06 on the channel's crystal in our DFT code (8 atoms): 26 s on 16 vCPUs (Intel Xeon).", "melt, quench and vibrations of the glass with PET-MAD, 6 runs (100 atoms): 1,218 to 2,133 s each on 4 vCPUs (AMD EPYC, Intel Xeon).", "r²SCAN relaxation of the glass in our DFT code, 6 runs (100 atoms): 133 to 934 s each on 16 vCPUs (AMD EPYC, Intel Xeon).", "levels of the glass in our DFT code, once with HSE06 and twice with dielectric-dependent PBE0, 6 runs (100 atoms): 219 to 405 s each on 16 vCPUs (AMD EPYC, Intel Xeon).", "melt and quench of the insulator on the channel with PET-MAD, 10 runs (214 atoms): 681 to 6,609 s each on 16 vCPUs (AMD EPYC, Intel Xeon).", "r²SCAN relaxation of the stack in our DFT code, 10 runs (214 atoms): 120 to 670 s each on 16 vCPUs (AMD EPYC, Intel Xeon)."]}